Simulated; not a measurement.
{"formula": "Y3CoNi", "space_group": "C2/m", "property": "magnetic moments under pressure", "method": {"name": "r²SCAN, from cells of slightly less and more volume with the shape and atoms relaxed, at 0 K", "program": "dft", "known_error": "In our tests of r²SCAN on three strongly magnetic metals, the net moment's fall with pressure was within 12% of the measured one in two of them, but three times too small in YFe₂, and in 29 crystals whose d ln m/d ln V was 1 or more, another meta-GGA found no magnetic order in half, and typically differed by a factor of two in the rest."}, "notes": ["The remaining notes are on the crystal's structure and ground state.", "r²SCAN puts the magnetic metals Cr, Fe and Co too low in energy beside many of their compounds, so one that has been made can seem unstable, most of all where that element is among its competing phases.", "r²SCAN can give a metal moments that are too large, or that the real one lacks, and can choose the wrong order."], "values": {"log_moment_slope_with_log_volume": 1.87, "hydrostatic_bulk_modulus_GPa": 55.5}, "structure": {"cell": {"a": 13.293, "b": 3.707, "c": 9.646, "beta": 105.93}, "sites": [["Y", "4i", 0.099, 0, 0.1768], ["Y", "4i", 0.3561, 0, 0.1348], ["Y", "4i", 0.3682, 0, 0.5053], ["Co", "4i", 0.2399, 0, 0.7226], ["Ni", "4i", 0.0384, 0, 0.638]], "relaxed_in": "r²SCAN", "starting_structure": "a guess, made by putting other elements into another crystal's structure, and relaxing or resizing it with learned potentials"}, "ground_state": {"method": "r²SCAN", "program": "dft", "energy_above_hull_meV_per_atom": 42, "magnetic_order": "antiferromagnetic"}, "notes_on_the_results": {"notes": ["With 2% less and more volume (steps of 0.02 in ln V), and the shape and atoms relaxed, in the same magnetic order, the pressure changes by +1.16 and −1.07 GPa, which is a bulk modulus of 55.5 GPa. Each 1% of volume changes a by 0.24%, b by 0.35% and c by 0.43%, and the angles too.", "The integral of the spin density's size, which is 0.58 μB per atom, changes by −3.91% when squeezed and by +3.56% when stretched, so d ln m/d ln V is 1.87."]}, "run_times": {"this_property": ["r²SCAN relaxation in a fixed cell, 9 runs (20 atoms, 225 k-points, spin-polarised): from 89 s (3 steps) to 3.2 min (5 steps) on 16 vCPUs, summing to 20 min."]}}